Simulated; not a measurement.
{"formula": "Sn2Ta2O7", "space_group": "Fd-3m", "property": "an insulator's quasiparticle gap, as photoemission measures it", "method": {"name": "G₀W₀, starting from the crystal as relaxed in r²SCAN", "program": "dft", "settings": {"start": "r²SCAN"}, "as_run": ["G₀W₀ from r²SCAN, by the DFT code, on the structure that r²SCAN relaxed in the DFT code, with the screening's full dependence on frequency and without spin–orbit coupling or phonons."], "by_quantity": ["band gap, least direct gap: G₀W₀ from r²SCAN"], "in_general": "One step of many-body perturbation theory corrects a starting functional's band edges for screened exchange and correlation. Excitons, phonons and spin–orbit coupling, which usually lower absorption edges, are left out. Started from r²SCAN it averaged 0.1 eV above 24 simple solids' measured gaps, and started from HSE06 0.3, scattering by 0.2. From r²SCAN, shallow filled d levels left gaps too narrow, by 1.4 eV in CuCl and 0.5 in ZnO, probably partly because our basis is incomplete. The DFT code calculates the quasiparticle levels. Our own scripts extrapolate them in plane waves and k-points, interpolate the corrections onto the crystal's denser bands, and for heavy atoms may estimate spin–orbit coupling from its effect in r²SCAN."}, "notes": ["G₀W₀ from r²SCAN, by the DFT code, on the structure that r²SCAN relaxed in the DFT code, with the screening's full dependence on frequency and without spin–orbit coupling or phonons."], "values": {"band_gap_by_G₀W₀_from_r²SCAN_in_eV": 2.64, "least_direct_gap_by_G₀W₀_from_r²SCAN_in_eV": 2.78, "excess_of_the_least_direct_gap_over_the_band_gap_by_G₀W₀_from_r²SCAN_in_eV": 0.14}, "structure": {"origin_choice": 2, "cell": {"a": 10.629}, "sites": [["Sn", "16c", 0, 0, 0], ["Ta", "16d", 0.5, 0.5, 0.5], ["O", "8a", 0.125, 0.125, 0.125], ["O", "48f", 0.4377, 0.125, 0.125]], "relaxed_in": "r²SCAN", "starting_structure": "a calculated one from the Materials Project"}, "notes_on_the_results": {"notes": ["Band gap by G₀W₀: 2.64 eV, indirect, from L to Γ. The least direct gap is 2.78 eV, at L.", "In r²SCAN, G₀W₀'s two edge states lie 1.65 eV apart. With bare exact exchange in place of r²SCAN's exchange and correlation they would lie 9.4 eV apart, so screening takes back 6.7 eV. The quasiparticles' weights Z are 0.76 at the top and 0.77 at the bottom.", "Convergence: 32 k-points, with the screening and the empty bands cut off at 100 eV, give an unconverged 2.52 eV. Extrapolating the mesh, from 16 and 32 points, changes that by 0.00 eV. Extrapolating the basis, by runs with harder PAW files and cutoffs of up to 260 eV on a coarser mesh, and by a remainder that is fitted to higher cutoffs in small cells, changes it by +0.11 eV. The numerical error is about ±0.06 eV, mostly from the basis.", "Spin–orbit coupling narrows r²SCAN's gap by 0.05 eV, and with its effect on each edge G₀W₀ would give about 2.59 eV."], "on_the_method": {"caveats": ["The numerical error is about ±0.06 eV, mostly from the basis."], "uncertainty_of_the_calculation": {"band gap": "0.06 eV"}}}, "run_times": {"this_calculation": ["G₀W₀@r²SCAN quasiparticle energies with their ground state, 5 runs (22 atoms): from 8 s (1 k-point, 778 bands, 100 eV screening cutoff) to 52 s (1 k-point, 1,585 bands, 165 eV screening cutoff) on 4 vCPUs, summing to 2.6 min.", "G₀W₀@r²SCAN quasiparticle energies with their ground state, 2 runs (22 atoms): 16 s (32 k-points, 778 bands, 100 eV screening cutoff) and 24 s (1 k-point, 2,998 bands, 260 eV screening cutoff) on 16 vCPUs (AMD EPYC).", "r²SCAN single point with band energies, 2 runs (22 atoms, 3×3×3 k-mesh, bands at 1 k-point): 5 to 10 s each on 4 vCPUs.", "r²SCAN+SOC single point with band energies (22 atoms, 3×3×3 k-mesh, with a search for the band edges over many further k-points): 9 s on 16 vCPUs (AMD EPYC).", "Together these used 24 vCPU-minutes."]}}